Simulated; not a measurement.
{"formula": "Sc4CoNi2", "space_group": "R-3m", "property": "a calculation that gave no result", "of": {"calculation": "the spins' linear response", "settings": {"transition": "Néel", "functional": "r2SCAN"}}, "method": {"name": "the spins' linear response, for the crystal as relaxed in r²SCAN", "program": "dft"}, "notes": ["The remaining notes are on the crystal's structure and ground state.", "r²SCAN puts the magnetic metals Cr, Fe and Co too low in energy beside many of their compounds, so one that has been made can seem unstable, most of all where that element is among its competing phases.", "A non-collinear magnetic order, of which none was calculated, may be lower.", "r²SCAN can give a metal moments that are too large, or that the real one lacks, and can choose the wrong order."], "structure": {"cell": {"a": 4.41, "c": 21.684}, "sites": [["Sc", "6c", 0, 0, 0.1247], ["Sc", "6c", 0, 0, 0.3763], ["Co", "3a", 0, 0, 0], ["Ni", "6c", 0, 0, 0.254]], "relaxed_in": "r²SCAN", "starting_structure": "a calculated one from the Alexandria database"}, "ground_state": {"method": "r²SCAN", "program": "dft", "energy_above_hull_meV_per_atom": 55, "magnetic_order": "antiferromagnetic"}, "notes_on_the_results": {"notes": ["The calculation in r²SCAN gave no ordering temperature. The response couldn't be completed, as happens where a moment dies on the finer mesh or the state is unstable, so there are no values."]}, "run_times": {"this_calculation": ["r²SCAN single point (14 atoms, 54 k-points, spin-polarised, light settings): 20 s on 4 vCPUs (AMD EPYC).", "r²SCAN single point with exchange couplings, stopped by an error (14 atoms, 440 k-points, spin-polarised): 1.9 min on 32 vCPUs (AMD EPYC).", "Together these used 64 vCPU-minutes."]}}